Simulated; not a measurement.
{"series": "Capture at the levels of Fe_C in diamond", "what_changes": "the charge", "about": "These values are gathered from the members' own records, and the series may have further members that aren't given here. A pair of members is compared in the methods that have both. The methods disagree on it if two put it in opposite orders, each by more than any stated margin, and it's otherwise too close to tell if one is within that margin. Signs are counted likewise. A percentage is null where the mean size is within the margin. Agreement between methods doesn't show that they're right.", "quantities": [{"quantity": "the level above the valence band, in eV", "methods_and_checks": ["DFT, in supercells of 120 to 224 sites, with the screened hybrid HSE06, r²SCAN with 1/ε∞ of exact exchange (DD-r²SCAN), the middle-range hybrid HISS and plain r²SCAN. Each has its own band edges and its own curves, along the line between the two charges' minima. A small v is a vacancy. HSE06's levels passed their lab check, missing 55 measured ones, mostly in Si, Ge and GaN, by 0.13 eV on average (10% of the gap), while HISS's and r²SCAN's failed it. HSE06's differences within a host missed by 0.14 eV, nearly their own mean size, its only three in oxides were about 0.4 eV too shallow, and no gate oxide or silicon nitride was checked."], "members": [{"member": "(+1/0)", "note": "It's outside the gap in r²SCAN.", "HSE06": 0.38, "DD-r²SCAN": 0.52, "HISS": 0.63, "r²SCAN": -0.05}, {"member": "(0/-1)", "note": "Its own record has further notes.", "HSE06": 3.96, "DD-r²SCAN": 4.08, "HISS": 4.21, "r²SCAN": 3.6}], "agreement": {"margin": 0.03, "all methods": {"on_each_member's_sign": {"agree": 1, "disagree": 1}, "on_each_pair's_order": {"agree": 1, "disagree": 0}}, "DD-r²SCAN against HSE06": {"on_each_member's_sign": {"agree": 2, "disagree": 0}, "on_each_pair's_order": {"agree": 1, "disagree": 0}, "mean_difference": 0.13, "mean_absolute_difference_as_percent_of_the_mean_size": 6.0, "mean_absolute_difference_in_changes_between_members_as_percent_of_their_mean_size": 0.6}, "HISS against HSE06": {"on_each_member's_sign": {"agree": 2, "disagree": 0}, "on_each_pair's_order": {"agree": 1, "disagree": 0}, "mean_difference": 0.25, "mean_absolute_difference_as_percent_of_the_mean_size": 11.5, "mean_absolute_difference_in_changes_between_members_as_percent_of_their_mean_size": 0.0}, "r²SCAN against HSE06": {"on_each_member's_sign": {"agree": 1, "disagree": 1}, "on_each_pair's_order": {"agree": 1, "disagree": 0}, "mean_difference": -0.395, "mean_absolute_difference_as_percent_of_the_mean_size": 18.2, "mean_absolute_difference_in_changes_between_members_as_percent_of_their_mean_size": 2.0}}}, {"quantity": "the mean of the two charges' relaxation energies, in eV", "methods_and_checks": ["DFT, in supercells of 120 to 224 sites, with the screened hybrid HSE06, r²SCAN with 1/ε∞ of exact exchange (DD-r²SCAN), the middle-range hybrid HISS and plain r²SCAN. Each has its own band edges and its own curves, along the line between the two charges' minima. A small v is a vacancy. These missed their lab check: 20 in HSE06, mostly in GaN, were too large by 0.17 eV on average (53% of their mean), as an offset and not a factor, though changes within a host were good to 28%."], "members": [{"member": "(+1/0)", "HSE06": 0.06, "DD-r²SCAN": 0.07, "HISS": 0.06, "r²SCAN": 0.07}, {"member": "(0/-1)", "note": "Its own record has further notes.", "HSE06": 0.24, "DD-r²SCAN": 0.25, "HISS": 0.29, "r²SCAN": 0.22}], "agreement": {"margin": 0.03, "all methods": {"on_each_member's_sign": {"agree": 2, "disagree": 0}, "on_each_pair's_order": {"agree": 1, "disagree": 0}}, "DD-r²SCAN against HSE06": {"on_each_member's_sign": {"agree": 2, "disagree": 0}, "on_each_pair's_order": {"agree": 1, "disagree": 0}, "mean_difference": 0.01, "mean_absolute_difference_as_percent_of_the_mean_size": 6.7, "mean_absolute_difference_in_changes_between_members_as_percent_of_their_mean_size": 0.0}, "HISS against HSE06": {"on_each_member's_sign": {"agree": 2, "disagree": 0}, "on_each_pair's_order": {"agree": 1, "disagree": 0}, "mean_difference": 0.025, "mean_absolute_difference_as_percent_of_the_mean_size": 16.7, "mean_absolute_difference_in_changes_between_members_as_percent_of_their_mean_size": 27.8}, "r²SCAN against HSE06": {"on_each_member's_sign": {"agree": 2, "disagree": 0}, "on_each_pair's_order": {"agree": 1, "disagree": 0}, "mean_difference": -0.005, "mean_absolute_difference_as_percent_of_the_mean_size": 10.0, "mean_absolute_difference_in_changes_between_members_as_percent_of_their_mean_size": 16.7}}}]}